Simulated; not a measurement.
{"formula": "RbS3", "space_group": "P2_1/c", "property": "barrier to an ion's migration", "of": {"ion": "Rb", "charge": 1, "mechanism": "vacancy", "path": "the easiest"}, "method": {"name": "HSE06 in a supercell, on paths from nudged elastic bands in the learned potential PET-MAD", "program": "The DFT code, with UPET 0.3.1 and ASE 3.30 for the paths", "known_error": "In our tests on 21 barriers of charged defects in insulators, nearly all of them vacancies, HSE06 missed the measured one by 0.16 eV on average and was too low in 17, where r²SCAN missed by 0.13 eV."}, "notes": ["The barrier is the least energy, above the lowest form of one isolated vacancy, at which the hops that were found join into an endless path. The energy to make the vacancy, its binding to other defects, and zero-point motion are left out.", "The supercell has 64 atoms and repeats every 11.8 Å, with the crystal's lattice held. The vacancy is made by removing Rb⁺, against a uniform background charge, so no polaron goes with it. The lattice is r²SCAN+rVV10's, and HSE06's own could give another barrier. Nothing is added to HSE06 for the dispersion forces that the ground state's method has. The potential has no notion of charge, so its own energies may be those of another charge.", "The potential's own figures and the size corrections come from structures that the learned potential PET-MAD relaxed and DFT didn't. The potential was trained on r²SCAN, and has no notion of charge.", "Each energy has its own size correction, for the strain between the defect and its periodic copies, which the potential finds in a cell of 256 atoms.", "HSE06 samples the supercell's whole zone with one special k-point.", "An element's sites are numbered in the order in which the structure lists them.", "The search follows a limited number of forms and hops, and can miss a lower path.", "Fixed settings of the search for hops, unless a run says otherwise: BFGS relaxes the defect's forms to 0.015 eV/Å or for 150 steps, whichever comes first. Each hop is first relaxed halfway along, in up to 5 of the roomiest ways past the atoms in between. Only hops that may bear on a barrier, and a few more, get a band, by one of those ways. Another way gets one only if its middle lies below that band's top, so a lower way can be missed. A band starts with 5 to 9 images between its ends, and has springs of 1 eV/Å² and the improved tangent. FIRE moves it to 0.3 eV/Å or for 25 steps, and then, with its top image climbing and looser limits for the others, to 0.04 eV/Å or for 80 steps. A band that passes a resting place is split there. A top image that hasn't settled is then moved on its own, by BFGS. A hop is given up if its ends relax to other places, if over 0.12 eV/Å is left on its top image, or if an atom jumps over 2.2 Å between images. In a larger cell BFGS relaxes each form and saddle to 0.01 eV/Å or for 110 steps, with a saddle kept from moving along its unstable mode, or along its band if none is found. It counts as lost there if its fastest atom's distance to one of its 4 nearest neighbours changes by over 0.3 Å. Any band still running 120 minutes into the search is stopped, and so is any relaxation at 180 minutes.", "Fixed settings of the denser bands in PET-MAD: up to 12 hops that still have no saddle, and may decide the easiest path or the barrier that was asked for, get such bands from two starts, and keep the lower. Those have 7 to 35 images between their ends, whatever number the run has set, and springs of 5 eV/Å². FIRE moves them whole for up to 250 steps, and only then do their top images climb, by BFGS. They are given up 220 minutes into the search, and in this potential the search's other two limits on time are 180 minutes longer than usual.", "Fixed settings of DFT's correction of a hop: it takes up to 10 quasi-Newton steps, which start from the potential's force constants and move no atom over 0.2 Å. They end once the next is predicted to change the energy by under 0.02 eV, or 0.06 after the last that is allowed, and that change is added. A saddle whose first forces reach 0.15 eV/Å (rms) is also tested by a step off it, if any step is left. HSE06 takes its own such steps after the semilocal functional's, from that one's geometry and force constants wherever it has settled the cell.", "The remaining notes are on the crystal's structure and ground state.", "The gap in r²SCAN+rVV10 is typically 20 to 30% too narrow, by our tests."], "caution": "Some of these results are doubtful; see the notes after them.", "structure": {"cell": {"a": 6.685, "b": 12.194, "c": 11.754, "beta": 105.87}, "sites": [["Rb", "4e", 0.1885, 0.1062, 0.4035], ["Rb", "4e", 0.2898, 0.6411, 0.4779], ["S", "4e", 0.0304, 0.085, 0.8334], ["S", "4e", 0.1079, 0.179, 0.7095], ["S", "4e", 0.1971, 0.1279, 1.0006], ["S", "4e", 0.2963, 0.6106, 0.0748], ["S", "4e", 0.4304, 0.1282, 0.7157], ["S", "4e", 0.4338, 0.5366, 0.2321]], "relaxed_in": "r²SCAN+rVV10", "starting_structure": "a guess, made by putting other elements into another crystal's structure, and relaxing or resizing it with learned potentials"}, "values": {"barrier_eV": 0.44, "path_crosses_the_crystal": "in the (1 0 −2) plane", "hops_calculated_in_DFT": [{"between": "Rb2 and Rb1", "length_Å": 4.58, "saddle_above_the_lowest_form_eV": 0.41}, {"between": "Rb2 and Rb1", "length_Å": 4.76, "saddle_above_the_lowest_form_eV": 0.44}], "energy_above_the_lowest_form_eV": {"Rb2": 0.0, "Rb1": 0.04}, "neighbours_of_the_moving_ion": {"at_the_limiting_saddle": "6 S at 3.19 to 3.60 Å", "nearest_other_atom_there": "S at 4.03 Å", "nearest_S_there_had_they_not_moved": "2.46 to 3.58 Å", "nearest_S_when_it_is_on_its_lattice_site": "8 at 3.28 to 3.62 Å"}, "size_correction_in_the_barrier_eV": -0.02, "by_the_learned_potential_alone": {"barrier_eV": 0.47, "energies_along_the_limiting_hop_without_size_correction_eV": [0.0, 0.06, 0.17, 0.34, 0.45, 0.48, 0.34, 0.18, 0.1], "limiting_hop_bows_by_Å": 0.2}}, "ground_state": {"method": "r²SCAN+rVV10", "program": "dft", "energy_above_hull_meV_per_atom": 7, "magnetic_order": "none"}, "notes_on_the_results": {"notes": ["As the potential relaxes it, without DFT, the vacancy is lowest at Rb2. It is 0.03 eV higher at Rb1 (1 atom of S has moved 1.4 Å).", "The potential, which knows no charge, moves atoms of another element by over 0.7 Å, so DFT also started the charged vacancy without that move. The two starts ended differently for 2 of the 2 forms that were tested. At its last step, settled or not, the lowest such cell that started without the move lay about as low as the lowest form in HSE06.", "The path that was followed crosses the crystal along [201]. With other hops, which only the potential followed here and puts no higher than the limiting one, a path crosses the crystal in the (1 0 −2) plane.", "For comparison, r²SCAN+rVV10 by the DFT code puts the limiting saddle 0.43 eV above the same form of the vacancy, with the same correction for the cell's size, where HSE06 has 0.44.", "On the vacancy as r²SCAN+rVV10 had relaxed it, HSE06 found forces of 0.29 eV/Å (rms), and took 2 steps, which moved atoms by up to 0.13 Å. On the saddle as r²SCAN+rVV10 had relaxed it, HSE06 found forces of 0.28 eV/Å (rms), and took 2 steps, which moved atoms by up to 0.12 Å.", "Of 15 candidate hops, the potential has a finished band for 6. With no correction for the cell's size, it has the limiting hop's top at 0.48 eV. The lowest hops that this calculation left to the potential are one from Rb1 to Rb1, of 4.62 Å along ⟨2 1 −1⟩, with its top at 0.32 eV; one from Rb2 to Rb2, of 4.38 Å, at 0.53 eV; one from Rb1 to Rb1, of 4.90 Å, at 0.58 eV. Those with no finished band include one from Rb2 to Rb1, of 4.91 Å, whose roughly relaxed middle lies at 1.06 eV.", "HSE06's barrier was sought only for the easiest path. In the semilocal functional, the easiest path takes 0.43 eV, and joining hops into one network in all three directions takes 0.51 eV, by a calculation that rests partly on structures which only the potential relaxed.", "To the potential this lattice is squeezed, with a mean pressure of 0.6 GPa, which can shift its own values.", "In the supercell the potential has 0.48 eV for the saddle that limits its own easiest path, and on the same structures, with no atom moved, a second potential, PET-OMat, has 0.45 eV."]}, "run_times": {"this_property": ["HSE06 single point, 22 runs: from 18 s (32 atoms, 2 k-points) to 3.6 min (63 atoms, 1 k-point, charged cell) on 16 vCPUs, summing to 37 min.", "r²SCAN+rVV10 single point, 14 runs: from 12 s (32 atoms, 2 k-points) to 71 s (63 atoms, 1 k-point, charged cell) on 4 vCPUs, summing to 10 min.", "The learned potential PET-MAD, relaxations and nudged elastic bands for a vacancy's hops, then single points of the smaller cell in PET-OMat (63 atoms, at least 6 paths, minima and saddles relaxed again with 255 atoms): 6.3 min on 16 vCPUs (AMD EPYC).", "The learned potential PET-MAD, finite-difference Hessian to precondition DFT's steps, 6 runs (63 atoms): 39 to 51 s each on 4 vCPUs (AMD EPYC), summing to 4.5 min.", "Together these used 12 vCPU-hours."]}}